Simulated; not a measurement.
{"formula": "GaTe", "space_group": "C2/m", "property": "lattice thermal conductivity", "of": {"temperature_K": 300}, "method": {"name": "harmonic phonons by finite displacements in r²SCAN+rVV10", "program": "Our DFT code for the forces and phonopy 4.13 for the interpolation, with our own scripts for the force constants and sums", "known_error": "In our tests of r²SCAN, 11 of 136 crystals with a measured structure had an imaginary mode, and in 7 crystals whose lowest mode was at 20i to 73i cm⁻¹, VASP's lay within 9 cm⁻¹ of it."}, "notes": ["Wavevectors q are in the reciprocal axes of the conventional cell.", "The values leave out spin–orbit coupling.", "The remaining notes are on the crystal's structure and ground state.", "A crystal with this formula and space group has been made, but this one began from another, predicted structure, and needn't have the same arrangement of atoms.", "Without spin–orbit coupling, a narrow gap in r²SCAN+rVV10 of a compound of Sb, Te, Hg or Tl can be too wide as well as too narrow."], "caution": "Some of these results are doubtful; see the notes after them.", "structure": {"cell": {"a": 10.175, "b": 4.069, "c": 6.975, "beta": 114.9}, "sites": [["Ga", "4i", 0.129, 0, 0.047], ["Te", "4i", 0.2108, 0, 0.7238]], "relaxed_in": "r²SCAN+rVV10", "starting_structure": "a calculated one from the Alexandria database"}, "values": {"conductivity_W_per_m_K": null}, "ground_state": {"method": "r²SCAN+rVV10", "program": "our DFT code", "energy_above_hull_meV_per_atom": 89, "magnetic_order": "none"}, "notes_on_the_results": {"notes": ["No conductivity was calculated, since the Boltzmann equation needs every phonon to be real.", "There are imaginary modes at 1 of the 6 wavevectors that were calculated. The lowest calculated mode is 13i cm⁻¹ at the zone-boundary point q = (1, 0, 0). It has 71% of its kinetic energy on Te and 29% on Ga. Te moves furthest. So the crystal would probably distort at 0 K, unless zero-point motion prevents it. Heat can make such a structure stable, which harmonic phonons can't show.", "The remaining notes are on the crystal's structure and ground state.", "The crystal lies 89 meV per atom above another structure of this formula, a measured one (COD 2107252) in space group C2/m too but with its atoms arranged differently."]}, "run_times": {"this_property": ["Our DFT code, r²SCAN+rVV10 single point (4 atoms, 480 k-points): 24 s on 4 vCPUs (AMD EPYC).", "Our DFT code, r²SCAN+rVV10 single point, 32 runs: from 9 s (4 atoms, 480 k-points) to 22 s (8 atoms, 240 k-points) on 16 vCPUs (AMD EPYC), summing to 8.3 min.", "Our DFT code, r²SCAN DFPT permittivity and Born charges with their ground state (4 atoms, 200 k-points, 1,200-point k-mesh for the density and further k-points of its own for the field's response): 73 s on 16 vCPUs (AMD EPYC).", "phonopy, phonon spectrum and thermal properties from given force constants (4 atoms): 2 s on 4 vCPUs (AMD EPYC).", "phonopy, phonon density of states from given force constants (4 atoms): 2 s on 4 vCPUs (AMD EPYC).", "Together these used 2.6 vCPU-hours."]}}